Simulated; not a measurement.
{"formula": "Li2Nb4O11", "space_group": "C2/m", "property": "effective masses", "method": {"name": "r²SCAN+rVV10 without spin–orbit coupling or phonons, as the bare bands' conductivity masses, averaged over each edge's carriers at 300 K", "program": "The DFT code and BoltzTraP2 26.3.1", "known_error": "We have no test on bands as narrow as its holes', whose masses depend strongly on the functional, and whose real carriers often hop as small polarons, while in our tests the electrons' masses of 12 semiconductors were 8% off HSE06's."}, "notes": ["By the lengths of its bonds it only just counts as layered, so the mass within its layers needn't be that of separate sheets.", "A carrier's mass is the harmonic mean over directions.", "The distance to the next band is the least at one k-point, among the states within 0.1 eV of the edge.", "Values are capped at 50 mₑ. A heavier mass is only rough, and the interpolation's noise can make it far too light.", "Coordinates of k are in the reciprocal axes of the conventional cell.", "The remaining notes are on the crystal's structure and ground state.", "In a wide-gap oxide of Ti, V, Nb, Ta, Mo or W, the gap in r²SCAN+rVV10 is typically 0 to 15% below the measured edge of absorption, by our tests."], "structure": {"cell": {"a": 15.499, "b": 3.735, "c": 9.365, "beta": 124.78}, "sites": [["Li", "4i", 0.0991, 0, 0.7317], ["Nb", "4i", 0.1509, 0, 0.1342], ["Nb", "4i", 0.3667, 0, 0.57], ["O", "2a", 0, 0, 0], ["O", "4i", 0.1688, 0, 0.4166], ["O", "4i", 0.1685, 0, 0.9676], ["O", "4i", 0.3127, 0, 0.3338], ["O", "4i", 0.348, 0, 0.788], ["O", "4i", 0.4966, 0, 0.3301]], "relaxed_in": "r²SCAN+rVV10", "starting_structure": "a calculated one from the Materials Project"}, "values": {"electron_mass_mₑ": 1.5, "electron_masses_by_direction_mₑ": {"along b": 0.7, "at 18° from the normal to the ab plane": 1.9, "at 18° from a": "over 50"}, "electron_mass_within_layers_mₑ": 1.0, "electron_density_of_states_mass_mₑ": 3.1, "effective_density_of_conduction_states_at_300_K_per_cm3": 1.4e+20, "conduction_bottom_at": "zone-boundary point k = (0, 0, 0.5)", "distance_to_the_next_conduction_band_eV": 0.7, "hole_mass_mₑ": 5.6, "hole_masses_by_direction_mₑ": {"at 6° from a": 3.3, "along b": 5.0, "at 6° from the normal to the ab plane": 29}, "hole_mass_within_layers_mₑ": 7.2, "hole_density_of_states_mass_mₑ": 8.3, "effective_density_of_valence_states_at_300_K_per_cm3": 6e+20, "valence_top_at": "zone-boundary point k = (0, 0, 0.5)", "distance_to_the_next_valence_band_eV": 0.02}, "ground_state": {"method": "r²SCAN+rVV10", "program": "dft", "energy_above_hull_meV_per_atom": 111, "magnetic_order": "none"}, "notes_on_the_results": {"notes": ["Electrons, whose edge lies at the zone-boundary point k = (0, 0, 0.5): 0.70 mₑ along b, 1.94 at 18° from the normal to the ab plane and 360 at 18° from a, with a harmonic mean of 1.54. Within the layers the mass runs from 0.70 mₑ along b to 1.94 at 17° from the normal to the ab plane, with a harmonic mean of 1.03. Their density-of-states mass, with all bands and valleys, is 3.12 mₑ. At the edge's own wavevector, the next band lies 0.77 eV higher. Among the states within 0.1 eV of the edge, that vertical distance falls to about 0.70 eV.", "The remaining notes are on the crystal's structure and ground state.", "Another structure of this formula, one from the Materials Project in space group C2/c, lies 56 meV per atom below the crystal."]}, "run_times": {"this_property": ["r²SCAN+rVV10 single point with band energies, 5 runs (17 atoms, 40 k-points): from 9 s (bands at 85 k-points) to 26 s (bands at 320 k-points) on 16 vCPUs (AMD EPYC), summing to 76 s.", "BoltzTraP2, band interpolation and Boltzmann transport (17 atoms, 5 bands, 593 irreducible k-points): 7 s on 4 vCPUs (Intel Xeon).", "Together these used 21 vCPU-minutes."]}}